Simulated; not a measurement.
{"formula": "Zr3IrPd2", "space_group": "Cmmm", "property": "relaxed structure and formation energy", "method": {"name": "r²SCAN", "program": "dft", "known_error": "On alloys and other crystals with few anions or none in our tests, it missed measured formation enthalpies by 0.05 eV per atom and volumes by 1.5% on average. Its competing phases and elements may have used any of our builds. Put on one zero, their energies agreed within 0.13 meV per atom in nine of ten, but about one magnetic run in fifty ended in another state."}, "notes": ["A learned potential took the relaxation's first steps, and DFT finished it. No distortion of lower symmetry was looked for, except any that an order of spins or orbitals brings, so the crystal may be unstable against one.", "The values with spin–orbit coupling rest on a further run, with no atom moved. All the others leave it out.", "The hull is built from a list of measured and predicted phases of these elements, in the same method. Most of those were relaxed by a learned potential and then loosely by DFT, which in a few left the potential's cell as it was.", "In our tests the cohesive energies of 22 transition metals missed by 0.4 eV per atom on average, and a compound carries its elements' errors in proportion.", "The states at the Fermi level are averaged over about 0.1 eV.", "A label such as Zr1 counts that element's sites, in the structure's order.", "The formation energy is relative to ω-Zr (lower in r²SCAN than its usual form), fcc Ir and fcc Pd (ferromagnetic in r²SCAN, unlike the real metal; the moments lower that metal by about 10 meV per Pd atom).", "Our list of phases has no other structure of this formula, so none was compared."], "values": {"formation_energy_eV_per_atom": -0.72, "energy_above_hull_meV_per_atom": 85, "cohesive_energy_eV_per_atom": 6.12, "band_gap_eV": 0.0, "states_at_fermi_level_per_eV_per_atom": 0.91, "unenhanced_sommerfeld_coefficient_mJ_per_K2_per_mol_of_atoms": 2.14, "density_g_per_cm3": 10.22, "volume_Å3_per_atom": 18.38, "magnetic_order": "none", "formation_energy_with_spin_orbit_eV_per_atom": -0.717, "band_gap_with_spin_orbit_eV": 0.0, "states_at_fermi_level_with_spin_orbit_per_eV_per_atom": 0.91, "dimensions_of_bonding": 3, "is_polar": false, "nearest_neighbours_Å": {"Zr–Ir": 2.81, "Zr–Pd": 2.83}, "neighbours": {"Zr1": "4 Ir at 2.83 Å, 6 Zr (2 at 3.12 and 4 at 3.32 Å) and 4 Pd at 3.19 Å", "Zr2": "2 Ir at 2.81 Å, 6 Pd (2 at 2.83 and 4 at 2.87 Å) and 4 Zr (2 at 3.12 and 2 at 3.32 Å)", "Ir": "8 Zr (4 at 2.81 and 4 at 2.83 Å) and 2 Ir at 3.12 Å", "Pd": "8 Zr (2 at 2.83, 4 at 2.87 and 2 at 3.19 Å) and 4 Pd (2 at 3.04 and 2 at 3.12 Å)"}, "shortest_distances_of_other_pairs_Å": {"Ir–Pd": 3.65}, "lowest_mixture_of_other_formulas": [{"formula": "Zr4IrPd3", "space_group": "Pm", "share_of_atoms": 0.667, "formation_energy_eV_per_atom": -0.776, "structure_is_by_analogy": true}, {"formula": "Zr2IrPd", "space_group": "P2_1/m", "share_of_atoms": 0.333, "formation_energy_eV_per_atom": -0.863, "structure_is_by_analogy": true}], "energy_above_that_mixture_meV_per_atom": 85}, "structure": {"cell": {"a": 4.731, "b": 14.935, "c": 3.122}, "sites": [["Zr", "2a", 0, 0, 0], ["Zr", "4i", 0, 0.3439, 0], ["Ir", "2c", 0.5, 0, 0.5], ["Pd", "4j", 0, 0.1859, 0.5]], "relaxed_in": "r²SCAN", "before_relaxation": {"source": "a calculated one from the Alexandria database", "space_group": "Cmmm", "cell": {"a": 4.735, "b": 14.739, "c": 3.214}, "sites": [["Zr", "2a", 0, 0, 0], ["Zr", "4i", 0, 0.3441, 0], ["Ir", "2c", 0.5, 0, 0.5], ["Pd", "4j", 0, 0.1831, 0.5]]}}, "notes_on_the_results": {"notes": ["No lower state came from starting with parallel or opposed spins."]}, "run_times": {"relaxation_and_ground_state": ["The learned potential PET-MAD, first guess at the structure, which DFT may not use (6 atoms): 11 s on 4 vCPUs (AMD EPYC).", "r²SCAN single point, 16 runs: from 8 s (6 atoms, 288 k-points, light settings) to 29 s (12 atoms, 144 k-points, spin-polarised, light settings) on 4 vCPUs (AMD EPYC), summing to 4.5 min.", "r²SCAN single point, 2 runs (12 atoms, 144 k-points, spin-polarised, light settings): 11 to 13 s each on 16 vCPUs (AMD EPYC).", "r²SCAN relaxation (6 atoms, 336 k-points, 9 steps): 28 s on 4 vCPUs (AMD EPYC).", "r²SCAN single point with band energies (6 atoms, 400 k-points, bands at 358 k-points): 9 s on 16 vCPUs (AMD EPYC).", "r²SCAN single point with density of states (6 atoms, 243 k-points, 1,944-point k-mesh for the density of states): 15 s on 4 vCPUs (AMD EPYC).", "r²SCAN+SOC single point with density of states (6 atoms, 243 k-points, 1,944-point k-mesh for the density of states): 25 s on 16 vCPUs (AMD EPYC).", "Together these used 37 vCPU-minutes."]}}